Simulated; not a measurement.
{"formula": "MgMnIr4Ga2", "space_group": "P4/mmm", "property": "Bader charges", "method": {"name": "r²SCAN, with Bader's analysis of the density", "program": "our DFT code", "known_error": "In our tests on over 100 crystals, our DFT code's and VASP's mean charges of an element differed by 0.01 e in the median, and by about 0.3 e at most, in perchlorates, where our DFT code's match a calculation with all the electrons."}, "notes": ["Sites are numbered by element in the order of the structure's list, and are given only where an element's atoms differ by 0.05 e or more.", "A Bader charge is not an oxidation state: in a salt it's usually smaller, and in an alloy it also counts how the atoms share the space.", "Our own script averages the atoms' charges, and gives any maximum of the density on a bond between two like atoms of a non-metal or metalloid to those atoms.", "Electrons between the atoms, as in an electride, count as an atom's unless the density has a maximum there.", "The values leave out spin–orbit coupling.", "The remaining notes are on the crystal's structure and ground state.", "r²SCAN can give a metal moments that are too large, or that the real one lacks, and can choose the wrong order."], "values": {"mean_charges_e": {"Mg": 1.63, "Mn": 0.99, "Ir": -1.05, "Ga": 0.79}, "charges_of_unlike_sites_e": {"Ga1": 0.84, "Ga2": 0.74}, "mean_basin_volumes_Å3": {"Mg": 4.6, "Mn": 9.1, "Ir": 19.3, "Ga": 10.2}}, "structure": {"cell": {"a": 4.285, "c": 6.06}, "sites": [["Mg", "1a", 0, 0, 0], ["Mn", "1d", 0.5, 0.5, 0.5], ["Ir", "4i", 0, 0.5, 0.255], ["Ga", "1b", 0, 0, 0.5], ["Ga", "1c", 0.5, 0.5, 0]], "relaxed_in": "r²SCAN", "starting_structure": "a calculated one from the Open Quantum Materials Database"}, "ground_state": {"method": "r²SCAN", "program": "our DFT code", "energy_above_hull_meV_per_atom": 0, "magnetic_order": "antiferromagnetic"}, "run_times": {"this_property": ["Our DFT code, r²SCAN single point with Bader charges (16 atoms, 384 k-points, spin-polarised): 35 s on 16 vCPUs (AMD EPYC)."]}}